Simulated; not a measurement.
{"formula": "Zn2AlO2N", "space_group": "Cmc2_1", "property": "point defect", "of": {"defect": "Zn vacancy"}, "method": {"name": "r²SCAN supercell at one k-point, searched from several starting structures in PBEsol, corrected for its size, and set against HSE06's band edges", "program": "VASP 6.6.1, with our DFT code for the band edges and the permittivity, our DFT code for the search for higher spins, and pydefect 0.10.1 for the correction", "known_error": "This sort of defect wasn't checked systematically, but donors' levels deeper than 0.1 eV were 0.4 eV from measured ones on average, and anion vacancies' 0.6 eV; formation energies were 0.5 eV off for Schottky and Frenkel pairs, nearly all in halides, and a like calculation of neutral oxygen vacancies was 0.8 eV off."}, "notes": ["Charges from +4 to −2 were calculated, in a supercell of 72 atoms whose images lie 9.5 Å apart. There, at one mean-value k-point, away from Γ, VASP relaxed 38 defect structures with PBEsol, and then, with r²SCAN, the best at each charge that the defect held. A relaxation stops, often at its first step in the second functional, once it is predicted to gain under 4 meV more in the first or 8 meV in the second, and that gain is counted. One that runs out of steps may have up to 50 meV left. The size correction (after Kumagai and Oba) uses a static permittivity of 8.0 to 10.1 by axis.", "At a charge of 0 or above, the vacancy's holes can bond the anions around it in many ways. So further starting structures brought those anions together, or moved one towards the empty site. The most promising new structures, if any, were also relaxed in r²SCAN, and count where it finds them clearly lower. A still lower one isn't ruled out.", "The remaining notes are on the crystal's structure and ground state.", "The gap of an oxide of Zn, Cd, In or tetravalent Sn in r²SCAN is often half the real one."], "caution": "Some of these results are doubtful; see the notes after them.", "values": {"host_band_gap_eV": 3.31, "stable_charges": null, "transition_levels": [{"charges": "+2/-1", "above_valence_band_eV": null, "below_conduction_band_eV": null}, {"charges": "-1/-2", "above_valence_band_eV": 2.69, "below_conduction_band_eV": 0.62}], "formation_energy_with_fermi_level_at_valence_band_top_eV": {"+4": null, "+2": null, "+1": null, "-1": 5.96, "-2": 8.65}, "formation_energy_with_fermi_level_in_mid_gap_eV": 4.3, "growth_for_these_energies": {"chemical_potentials_from_elements_at_0_K_eV": {"Zn": 0.0}, "in_equilibrium_with": ["the phases into which the crystal would decompose, in its place", "elemental Zn", "solid Zn₃N₂ from the Materials Project"]}, "unpaired_electrons": {"+2": null, "-1": 1, "-2": 0}}, "structure": {"cell": {"a": 9.463, "b": 5.531, "c": 5.169}, "sites": [["Zn", "8b", 0.1594, 0.1751, 0], ["Al", "4a", 0, 0.3406, 0.4963], ["O", "8b", 0.1551, 0.1761, 0.6045], ["N", "4a", 0, 0.3548, 0.1405]], "relaxed_in": "r²SCAN", "starting_structure": "a calculated one from the Alexandria database"}, "ground_state": {"method": "r²SCAN", "program": "our DFT code", "energy_above_hull_meV_per_atom": 10, "magnetic_order": "none"}, "notes_on_the_results": {"notes": ["Aligned by the mean electrostatic potential, HSE06's valence-band top lies 0.75 eV below r²SCAN's, and its conduction-band bottom 0.25 eV above r²SCAN's, whose gap is 2.31 eV with the supercell's settings. Unless it is said below, a deep level stays put while those edges move, so its depth changes by that edge's shift.", "At a charge of −2, its nearest N (at first 1.95 Å away) moves about 0.1 Å outwards, and its 3 nearest O (at first 2.01 to 2.04 Å away) move about 0.2 Å outwards. At a charge of −1, with one unpaired electron and 80% of the atoms' spin on one N, its nearest N (at first 1.95 Å away) moves about 0.2 Å outwards, and its 3 nearest O (at first 2.01 to 2.04 Å away) move about 0.15 Å outwards. At a charge of +2, with two unpaired electrons and 87% of the atoms' spin on one O and one N, one O atom nearby moves 1.8 Å, into the empty site, and then has 1 N at 1.25 Å.", "At a charge of +4 it or the atoms near it can rearrange, but the best such structure that was found seems to miss being stable by 0.45 eV (which isn't settled) where it comes nearest: one N atom nearby moves 1.9 Å, into the empty site, and then has 2 O at 1.22 to 1.42 Å.", "By these energies the crystal can't form from N₂ and O₂ at 1000 K and 1 bar (−1.03 eV for N and −1.10 eV for O), so, of the growths that its competing phases allow, the one that needs the least of those gases is taken, whether or not it is the best. These energies put the crystal 10 meV per atom above its competing phases of other formulas, which is within the functional's error, so it is taken as level with them, which narrows the chemical potentials' range or fixes them.", "Where a closed shell's last filled and first empty orbitals lay close in energy and were at least partly localised, our DFT code relaxed it in r²SCAN both without spin and as a triplet. For the charge of +2, where they lay 0.90 eV apart, the triplet was then relaxed in VASP too, and there it lies 0.23 eV lower than the closed shell, and so takes its place. No state with opposed spins and no net moment was sought.", "This method gives each carrier all of its band edge's move from r²SCAN to HSE06, or none of it, though a carrier may really take a part. Carriers that several atoms near the defect share are given none, which may leave the calculated state too low at a charge of +4, +3, +2 and +1. Carriers in a wide orbital are given all of it, which raises the calculated state by 0.7 eV at a charge of 0, and may be too much. So the energy at a charge of +3 or 0 turns on that, and isn't settled. That leaves the list of stable charges and the level (+2/−1) unsettled.", "With the Fermi level at the valence-band top, Al on Zn's site and a distant vacancy of Al together seem to cost less, so there this vacancy may turn into such a pair.", "The size correction reaches 2.7 eV, so the energy at a charge of +4 is less sure. Each charge's spin was chosen at a k-point that splits degenerate levels, and in PBEsol unless another came close there or a triplet was run as above, so a higher one may be the true one. Only the nearest neighbours are listed, so longer bonds may be left out. HSE06 often makes so wide a gap too narrow, by a few tenths of an eV or, in the widest, by over 2 eV, so levels may lie further from one edge or both than is given, and one just inside the true gap may be missed. The edges' error also passes into the formation energies of charged states, and of those with a shallow or localised carrier.", "Separate calculations, on this crystal or similar ones, suggest that, at a charge of +4, +3, +2 or +1, the vacancy may have a lower structure than this search found. So the values that this is estimated to change most aren't given, and others may be off by some tenths of an eV. The other values and notes are for the structures that were found, which may persist behind a barrier that wasn't calculated."]}, "run_times": {"this_property": ["Our DFT code, r²SCAN single point (12 atoms, 72 k-points): 8 s on 4 vCPUs (AMD EPYC).", "Our DFT code, HSE06 single point with band energies (12 atoms, 105 k-points, bands at 4 k-points): 80 s on 16 vCPUs (AMD EPYC).", "Our DFT code, r²SCAN single point with band energies (12 atoms, 126 k-points, bands at 4 k-points): 25 s on 4 vCPUs (Intel Xeon Platinum 8259CL).", "Our DFT code, r²SCAN DFPT Γ-point phonons, permittivity and Born charges with their ground state (12 atoms, 120 k-points, further k-points of its own for the field's response): 38 s on 16 vCPUs (AMD EPYC).", "pydefect, finite-size charge corrections, 36 runs: 2 to 4 s each on 4 vCPUs, summing to 79 s.", "Our DFT code, r²SCAN relaxation of a supercell's atoms, to compare its spins, 2 runs (71 atoms, 1 k-point): 51 s (2 steps) and 3.4 min (spin-polarised, 5 steps) on 4 vCPUs (Intel Xeon).", "Its runs, timed or not, include those on the perfect crystal, and any on an element, but not those behind its hull of competing phases."]}}